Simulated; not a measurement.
{"formula": "NaBaMoF6", "space_group": "P312", "property": "electric field gradients and quadrupole couplings", "method": {"name": "r²SCAN+U (U = 2.7 eV on Mo)", "program": "dft", "known_error": "In our tests on 74 crystals, none a known magnet or with a U, 83 quadrupole couplings lay typically 10% from the measured ones, but small ones can be far off, and in four salts with nearly degenerate d orbitals Fe's Mössbauer splittings were mostly 1.6 to 3 times too large."}, "notes": ["The gradients are for atoms at rest. Vzz is the tensor's principal value of largest size. A coupling is the size of eQVzz/h, for the isotope's tabulated quadrupole moment Q (Stone, IAEA, INDC(NDS)-0833, 2021).", "The gradients are those of the magnetic state, whose order, uneven filling of the orbitals or slight distortion can give a site a gradient or an asymmetry that the structure's symmetry forbids. Where it makes a site's atoms differ, the largest is given. An NQR line leaves out the hyperfine field of that order, which would split it.", "The remaining notes are on the crystal's structure and ground state.", "The gap in r²SCAN+U may be too narrow, but a U on Mo or W can also open a gap in a crystal that is really a metal.", "r²SCAN+U can choose the wrong magnetic order, or give one to a crystal that really has none."], "caution": "The crystal's structure or ground state is in some doubt; see the notes after the results.", "structure": {"cell": {"a": 5.726, "c": 5.5}, "sites": [["Na", "1a", 0, 0, 0], ["Ba", "1d", "1/3", "2/3", 0.5], ["Mo", "1e", "2/3", "1/3", 0], ["F", "6l", 0.3609, 0.0409, 0.7893]], "relaxed_in": "r²SCAN+U (U = 2.7 eV on Mo)", "starting_structure": "a calculated one from the Alexandria database"}, "values": {"sites": {"Na": {"Vzz_1e21_V_per_m2": 0.42, "asymmetry": 0.0, "Vzz_axis": "along c", "isotope": "23Na", "quadrupole_coupling_size_MHz": 1.06, "highest_NQR_line_MHz": 0.529}, "Ba": {"Vzz_1e21_V_per_m2": -4.31, "asymmetry": 0.0, "isotope": "137Ba", "quadrupole_coupling_size_MHz": 24.6, "highest_NQR_line_MHz": 12.3}, "Mo": {"Vzz_1e21_V_per_m2": 0.7, "asymmetry": 0.0, "isotope": "95Mo", "quadrupole_coupling_size_MHz": 0.372, "highest_NQR_line_MHz": 0.111}, "F": {"Vzz_1e21_V_per_m2": 6.99, "asymmetry": 0.17}}}, "ground_state": {"method": "r²SCAN+U", "program": "dft", "energy_above_hull_meV_per_atom": 8, "magnetic_order": "ferromagnetic", "kind_of_order_is_decided_in_this_method": false}, "notes_on_the_results": {"notes": ["The remaining notes are on the crystal's structure and ground state.", "The magnetic order is undecided, since the lowest states are too close to rank with confidence.", "The gap depends on the order: in r²SCAN+U and on the same k-points, another state, with opposed spins and no net moment, has a gap that is 0.14 eV wider."]}, "run_times": {"this_property": ["r²SCAN+U single point with electric field gradients (9 atoms, 300 k-points, spin-polarised): 69 s on 4 vCPUs (Intel Xeon)."]}}